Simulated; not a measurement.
{"formula": "AgMn2S4", "space_group": "Fd-3m", "property": "band gap", "method": {"name": "HSE06, without phonons or spin–orbit coupling", "program": "dft", "known_error": "In our tests HSE06 and r²SCAN disagreed on which magnets are half-metals, as on Co₂MnSi and Co₂FeSi, and we have no test of one spin's gap against measurement."}, "notes": ["HSE06 exaggerates a metal's splitting of the spins, and can make a half-metal of one that really has no such gap, or no moments.", "The calculation keeps the crystal's symmetry, so it could miss a gap that needs orbitals or charges to order, or atoms to pair.", "The remaining notes are on the crystal's structure and ground state.", "Without a U, r²SCAN can turn an insulating sulfide or selenide with moments into a metal, as r²SCAN did GaV₄S₈ in our tests, though most such metals had no gap in HSE06 either.", "r²SCAN can give a metal moments that are too large, or that the real one lacks, and can choose the wrong order."], "values": {"band_gap_eV": 0.0, "gap_of_one_spin_eV": 2.11}, "structure": {"origin_choice": 2, "cell": {"a": 10.205}, "sites": [["Ag", "8a", 0.125, 0.125, 0.125], ["Mn", "16d", 0.5, 0.5, 0.5], ["S", "32e", 0.2636, 0.2636, 0.2636]], "relaxed_in": "r²SCAN", "starting_structure": "a calculated one from the Alexandria database"}, "ground_state": {"method": "r²SCAN", "program": "dft", "energy_above_hull_meV_per_atom": 0, "band_gap_eV": 0.0, "magnetic_order": "ferromagnetic"}, "notes_on_the_results": {"notes": ["It is a half-metal in HSE06: the minority spin has a gap of 2.11 eV, with the Fermi level about 0.7 eV above the gap's lower edge.", "In r²SCAN it is a half-metal too."]}, "run_times": {"this_property": ["HSE06 single point with band energies (14 atoms, 4×4×4 k-mesh, bands at 2 k-points, spin-polarised): 60 s on 16 vCPUs (AMD EPYC).", "HSE06 single point with band energies (14 atoms, 4×4×4 k-mesh, bands at 2 k-points, spin-polarised): 35 s on 32 vCPUs (AMD EPYC).", "PBEsol+U single point, 6 runs (14 atoms, 2×2×2 k-mesh, spin-polarised): 7 to 11 s each on 4 vCPUs (AMD EPYC), summing to 55 s.", "PBEsol+U search for the lowest filling of the orbitals (14 atoms, 2×2×2 k-mesh, spin-polarised, light settings): 5 s on 4 vCPUs (AMD EPYC).", "Together these used 39 vCPU-minutes."]}}